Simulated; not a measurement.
{"title": "Dissociative adsorption, on bare W(110): SiH₂Cl₂ dissociates at its bond to Cl", "sort": "dissociative adsorption", "process": "Steps of this sort occur in chemical vapour and atomic layer deposition. These molecules and this surface are one of many combinations that were calculated for comparison, and need not be a working process.", "equation": "SiH₂Cl₂ → SiH₂Cl* + Cl*", "notation": "A star marks what is bound to the surface.", "surface": "bare W(110)", "molecules": ["SiH₂Cl₂, dichlorosilane (DCS)"], "series": [{"series": "on several surfaces: SiH₂Cl₂ dissociates at its bond to Cl", "what_changes": "the surface", "here": "bare W(110)"}, {"series": "on bare W(110): a precursor of Si dissociates at its bond to Cl", "what_changes": "the rest of the precursor", "here": "SiH₂Cl₂"}, {"series": "on bare W(110): SiH₂Cl₂ loses one Cl after another, the first as it arrives from the gas", "what_changes": "the number of ligands already lost", "here": 0}], "method": {"slab": "The slab was cut from the bulk crystal, with 4 atomic layers. The lowest 2 are held at the bulk's places. The cell has r²SCAN+rVV10's own lattice constants. For this record DFT relaxed all but the 32 held atoms of the slab's 64 (W₆₄), in a periodic cell of 10.95 by 10.95 Å at 109° (1.13 nm²) that is 25 Å high.", "dft": "Plane-wave PAW DFT in our DFT code, with a cutoff of 510 eV (around which the plane waves fade out), a 3×3 mesh of k-points centred on Γ, Gaussian smearing of 0.2 eV and a dipole correction. Each gas is one molecule in a box, at the same cutoff. Structures were converged on r²SCAN+rVV10's own forces, to 0.03 eV/Å unless a doubt says otherwise, by our optimiser, in which a learned potential only chooses the next point. Each energy is then a single point with a search for lower electronic states, magnetic ones included. The values in rev-vdW-DF2 and RPBE are such single points on r²SCAN+rVV10's structures, and not those methods' own minima or saddles. RPBE has no dispersion term, so can put a state that dispersion binds, as it does a large adsorbed molecule, far too high.", "search": "Paths were searched with the potential PET-MAD (PET-MAD-S 1.6, learned from r²SCAN without spin), with D3(BJ) added. From 8 choices of reacting atoms it relaxed 222 poses with the bonds half made, tried to climb from 32 of them to saddles, and drove the bonds from 20 other starts, and found 8 paths, repeats included. The choices were of these sorts: over one W atom; with the molecule's Si brought to a W atom bonded to ten W, and its Cl to a W atom bonded to ten W; with only the ligand brought to a W atom bonded to ten W. A second learned potential made 163 further searches for saddles and relaxed 200 poses of the adsorbed gas. The path that is given began as the second potential's proposal. 7 of the lowest paths were then tried in DFT. The record gives one that runs downhill from the gas if there is one, and otherwise the lowest, preferring those without side reactions. Each saddle has a negative curvature in DFT, and was followed down on both sides. A lower path, or another reaction altogether, may exist. Any barrier between the gas and the path's start wasn't searched for in DFT.", "zero_point_terms": "They are harmonic, from the vibrations of 7 atoms at and around the reacting bonds, with all the others held. Each is for r²SCAN+rVV10's own states, and needn't suit a method whose value is between others.", "warnings": "The optimiser's points go through the program's interface for dynamics, which can warn of a trajectory's energy whenever the search jumps to an unrelated structure. A real change of electronic state at a given structure shows against its single point, and is then listed as a doubt."}, "known_errors": ["This sort of step missed our check against measurements. Against 10 barriers from the gas to the dissociation of H₂, CH₄ and NH₃ on elemental metals, derived from experiments, r²SCAN+rVV10 was off by 0.34 eV on average (55% of their mean size), and too low in 9. Of 24 differences over 0.3 eV between those cases, r²SCAN+rVV10 had the right sign in 24, and was off by 0.26 eV (35%) on average. Most of the references are for a rigid face, where ours relaxes. That of H₂ on Ru is on the way in from the gas, where ours is a later saddle. No precursor was checked.", "In 97 random steps of this kind, searched with one potential, a second search with twice the tries found a path more than 0.1 eV lower, or one with no barrier, in 16, where barriers averaged 0.9 eV. Three slower ones hadn't ended, and neither search can find a mechanism that wasn't among its routes.", "On our structures, mostly of non-metals, VASP's single points repeated 133 of r²SCAN+rVV10's barriers to 0.008 eV on average (1% of their mean size), and 159 reaction energies to 0.012 eV (1%). A finer k-mesh moved such values by under 0.01 eV on average (under 1%), and by 0.17 eV at most.", "Energies are electronic ones, extrapolated to no smearing, with no zero-point, thermal or entropy terms and no spin–orbit coupling. They hold for this slab and coverage, and the slab's size wasn't varied for this case."], "doubts": ["Some of these results are doubtful; see the notes after them."], "reacting_bonds": {"site_and_mechanism": "with the molecule's Si brought to a W atom bonded to ten W, and its Cl to a W atom bonded to ten W", "bonds_to_break": ["Si65–Cl68"], "pairs_that_the_search_drew_together": ["Si65–W52", "Cl68–W64"]}, "outcome": "One saddle was found on the path.", "values": [{"quantity": "barrier", "definition": "The energy of the saddle less that of the path's start.", "eV": {"r²SCAN+rVV10": 0.05, "rev-vdW-DF2": 0.04, "RPBE": 0.05}, "agreement": "The slab's 2 methods with dispersion span 0.01 eV.", "zero_point_term_to_add_eV": {"r²SCAN+rVV10": -0.02}}, {"quantity": "saddle's energy from the gas", "definition": "The energy of the saddle less that of the reactants apart. It's negative where the saddle lies below the gas's level.", "eV": {"r²SCAN+rVV10": -3.09, "rev-vdW-DF2": -2.67, "RPBE": -1.74}, "agreement": "The slab's 2 methods with dispersion agree on the sign, and span 0.42 eV, or 14% of r²SCAN+rVV10's value. RPBE, without dispersion, has the same sign as r²SCAN+rVV10.", "zero_point_term_to_add_eV": {"r²SCAN+rVV10": -0.06}}, {"quantity": "reverse barrier", "definition": "The energy of the saddle less that of the path's end.", "eV": {"r²SCAN+rVV10": 0.88, "rev-vdW-DF2": 0.77, "RPBE": 0.7}, "agreement": "The slab's 2 methods with dispersion span 0.11 eV, or 12% of r²SCAN+rVV10's value.", "zero_point_term_to_add_eV": {"r²SCAN+rVV10": 0.02}}, {"quantity": "adsorption energy", "definition": "The energy of the path's start less that of the reactants apart. It's negative where the gas binds, before it reacts. Only places near the reacting sites were searched.", "eV": {"r²SCAN+rVV10": -3.14, "rev-vdW-DF2": -2.71, "RPBE": -1.78}, "agreement": "The slab's 2 methods with dispersion agree on the sign, and span 0.43 eV, or 14% of r²SCAN+rVV10's value. RPBE, without dispersion, has the same sign as r²SCAN+rVV10.", "zero_point_term_to_add_eV": {"r²SCAN+rVV10": -0.04}}, {"quantity": "reaction energy", "definition": "The energy of the path's end less that of the reactants apart. It's negative where the step releases energy. The product is the minimum in which this path ends, and may not be the lowest.", "eV": {"r²SCAN+rVV10": -3.97, "rev-vdW-DF2": -3.44, "RPBE": -2.44}, "agreement": "The slab's 2 methods with dispersion agree on the sign, and span 0.53 eV, or 13% of r²SCAN+rVV10's value. RPBE, without dispersion, has the same sign as r²SCAN+rVV10.", "zero_point_term_to_add_eV": {"r²SCAN+rVV10": -0.07}}], "rate_constants": {"about": "log₁₀ of rates in s⁻¹ over one saddle at one site, by harmonic transition-state theory. Each takes its method's energies, and r²SCAN+rVV10's quantum vibrations of the atoms that the zero-point terms cover, with those under 50 cm⁻¹ raised to that. The spread is that of the methods with dispersion. It isn't the whole error, since tunnelling, other paths, anharmonic motion and the other atoms' entropy are left out. None is given where a barrier is too low for the theory, or from a molecule that the method binds by under 3kT. They haven't been checked against measurements, and aren't rates of growth or etching.", "tables": [{"of": "Backwards from the path's end over the saddle.", "rates": [{"celsius": 100, "log10_per_second": {"r²SCAN+rVV10": 0.5, "rev-vdW-DF2": 2.0, "RPBE": 2.9}, "spread_in_decades": 1.5}, {"celsius": 200, "log10_per_second": {"r²SCAN+rVV10": 3.0, "rev-vdW-DF2": 4.2, "RPBE": 4.9}, "spread_in_decades": 1.2}, {"celsius": 300, "log10_per_second": {"r²SCAN+rVV10": 4.7, "rev-vdW-DF2": 5.6, "RPBE": 6.2}, "spread_in_decades": 0.9}, {"celsius": 400, "log10_per_second": {"r²SCAN+rVV10": 5.8, "rev-vdW-DF2": 6.7, "RPBE": 7.2}, "spread_in_decades": 0.9}]}]}, "notes": ["A separate search over sites and conformers found no product of this equation alone that lies more than 0.05 eV below this path's.", "In the potential, 4 of the 8 paths that were found reached the product with no saddle."], "states": {"about": "All of these are r²SCAN+rVV10's, unless a key names another method. An atom's number is its place in the cell, and a bonded neighbour is any atom within about 1.3 times the sum of the covalent radii, which at a saddle can be a mere contact. Energies count from the surface before the step, with any arriving gas far away. An imaginary wavenumber is from DFT's curvature along a direction that the optimiser's model gave, so its size is a lower limit. Stiff vibrations are the harmonic ones above 1300 cm⁻¹, of the atoms around the reacting bonds alone. Where a molecule has no bound empty level, its LUMO is a state of its box. A d band's centre is taken from 10 eV below the Fermi level to 5 eV above. The dipole is the whole cell's, and is positive where its positive end is on top.", "in_order": [{"state": "the surface before the step", "is": "a minimum", "bonded_neighbours_Å": {"W52": "10 W at 2.68 to 3.16", "W64": "10 W at 2.68 to 3.16"}, "bader_charges_e": {"W52": -0.06, "W64": -0.06}, "work_function_eV": 4.99, "d_band_centres_from_the_fermi_level_eV": {"W52": -0.2, "W64": -0.2}, "dipole_e_Å": 0.06}, {"state": "the arriving gas", "is": "a molecule of SiH₂Cl₂", "lengths_Å": {"Si65–Cl68": 2.04}, "stiff_vibrations_per_cm": [2266, 2280], "bonded_neighbours_Å": {"Si65": "H67 1.47, H66 1.47, Cl68 2.04, Cl69 2.04", "Cl68": "Si65 2.04"}, "bader_charges_e": {"Si65": 2.91, "Cl68": -0.78}, "homo_lumo_gap_eV": {"r²SCAN+rVV10": 7.38}}, {"state": "the path's start", "is": "a minimum", "energy_eV": -3.14, "lengths_Å": {"Si65–Cl68": 2.24, "Si65–W52": 2.5, "Cl68–W64": 2.6}, "stiff_vibrations_per_cm": [1650, 1655], "bonded_neighbours_Å": {"W52": "H66 1.82, Si65 2.50, 10 W at 2.72 to 3.22", "W64": "Cl68 2.60, 10 W at 2.71 to 3.21", "Si65": "H67 1.72, H66 1.72, Cl69 2.06, Cl68 2.24, W52 2.50, W63 2.50, W51 3.05", "Cl68": "Si65 2.24, W64 2.60"}, "bader_charges_e": {"W52": 0.16, "W64": 0.25, "Si65": 1.71, "Cl68": -0.71, "sum over the atoms from the gas": -0.87}, "work_function_eV": 5.05, "dipole_e_Å": 0.02, "other_bonds_since_the_reactants": "W51–Si65, W52–H66, W63–Si65 and W63–H67 formed"}, {"state": "the saddle", "is": "a saddle", "energy_eV": -3.09, "lengths_Å": {"Si65–Cl68": 2.55, "Si65–W52": 2.47, "Cl68–W64": 2.48}, "imaginary_wavenumber_per_cm": 140, "stiff_vibrations_per_cm": [1652, 1655], "bonded_neighbours_Å": {"W52": "H66 1.82, Si65 2.47, 10 W at 2.72 to 3.23", "W64": "Cl68 2.48, 10 W at 2.72 to 3.20", "Si65": "H66 1.73, H67 1.73, Cl69 2.04, Cl68 2.55, W63 2.47, W52 2.47, W51 2.94", "Cl68": "W64 2.48, Si65 2.55"}, "bader_charges_e": {"W52": 0.16, "W64": 0.33, "Si65": 1.46, "Cl68": -0.63, "sum over the atoms from the gas": -1.01}, "work_function_eV": 5.07, "dipole_e_Å": 0.01, "other_bonds_since_the_reactants": "W51–Si65, W52–H66, W63–Si65 and W63–H67 formed"}, {"state": "the path's end", "is": "a minimum", "energy_eV": -3.97, "lengths_Å": {"Si65–Cl68": 4.15, "Si65–W52": 2.47, "Cl68–W64": 2.5}, "stiff_vibrations_per_cm": [1675, 1678], "bonded_neighbours_Å": {"W52": "H66 1.81, Si65 2.47, 10 W at 2.71 to 3.24", "W64": "Cl68 2.50, 10 W at 2.68 to 3.19, Si65 3.16", "Si65": "H66 1.76, H67 1.77, Cl69 2.05, W63 2.47, W52 2.47, W51 2.64, W64 3.16", "Cl68": "W64 2.50, W60 2.57, W61 2.57"}, "bader_charges_e": {"W52": 0.16, "W64": 0.26, "Si65": 1.14, "Cl68": -0.63, "sum over the atoms from the gas": -1.3}, "work_function_eV": 4.86, "dipole_e_Å": 0.14, "other_bonds_since_the_reactants": "W51–Si65, W52–H66, W60–Cl68, W61–Cl68, W63–Si65, W63–H67 and W64–Si65 formed"}]}, "structures": {"about": "Positions in Å of the reacting groups and the atoms that hold them, with the vacuum along +z. The slab is periodic in its plane, so two bonded atoms may be printed a cell apart. The minima and saddles are r²SCAN+rVV10's.", "the path's start": "W51 5.49 -0.01 12.67; W52 4.59 2.60 12.68; W60 -0.93 2.58 12.63; W61 0.91 5.18 12.63; W63 2.73 -0.03 12.68; W64 1.78 2.61 12.72; Si65 3.56 1.35 14.60; H66 4.48 2.81 14.48; H67 2.50 0.00 14.48; Cl68 1.83 2.58 15.32; Cl69 4.41 0.76 16.38", "the saddle": "W51 5.48 -0.01 12.68; W52 4.59 2.61 12.68; W60 -0.93 2.57 12.63; W61 0.91 5.18 12.63; W63 2.72 -0.03 12.68; W64 1.79 2.60 12.73; Si65 3.64 1.30 14.55; H66 4.43 2.83 14.48; H67 2.45 0.04 14.48; Cl68 1.62 2.73 15.20; Cl69 4.17 0.92 16.49", "the path's end": "W51 5.49 -0.01 12.70; W52 4.57 2.62 12.70; W60 -0.93 2.57 12.68; W61 0.92 5.18 12.68; W63 2.70 -0.02 12.70; W64 1.86 2.56 12.65; Si65 3.94 1.09 14.53; H66 4.41 2.79 14.50; H67 2.49 0.07 14.50; Cl68 0.55 3.48 14.57; Cl69 3.93 1.09 16.58"}, "notes_on_the_results": {"doubts": ["Another proposed path, which might be lower, came to nothing in DFT. It reacted in another way first.", "One of the potential's lowest adsorbed complexes reacted as DFT relaxed it, by this step or another, so there may be a way with no barrier, or a deeper well before the saddle."]}, "run_times": ["search for the step's paths with the learned potential PET-MAD and D3(BJ) (69 atoms): 1,082 s on 16 vCPUs (Intel Xeon).", "first guesses at the step's saddles with the learned potential PET-MAD and D3(BJ) (69 atoms): 224 s on 16 vCPUs (AMD EPYC).", "searches for saddles and their ends with a learned potential, and not DFT, 3 runs (69 atoms): 20 to 46 s each on one shared H100.", "turning groups about their bonds, with no energies: 2 s on 4 vCPUs (AMD EPYC).", "relaxations with a learned potential, and not DFT, 2 runs (69 atoms): 33 to 36 s each on one shared H100.", "checks of the proposed structures with the learned potential PET-MAD and D3(BJ), 2 runs (69 atoms): 13 to 81 s each on 8 vCPUs (AMD EPYC).", "r²SCAN+rVV10 relaxation in our DFT code, with the learned potential PET-MAD choosing the steps, 8 runs (64 to 69 atoms): 88 to 430 s each on 16 vCPUs (AMD EPYC, Intel Xeon).", "r²SCAN+rVV10 single point in our DFT code, with a search for lower electronic states, 11 runs (64 to 69 atoms): 454 to 889 s each on 16 vCPUs (AMD EPYC).", "r²SCAN+rVV10 relaxation of a molecule in our DFT code, with the learned potential PET-MAD choosing the steps (5 atoms): 16 s on 8 vCPUs (AMD EPYC).", "r²SCAN+rVV10 single point of a molecule in our DFT code, with a search for lower electronic states (5 atoms): 19 s on 8 vCPUs (AMD EPYC).", "r²SCAN+rVV10 search for saddles and their ends in our DFT code, with the learned potential PET-MAD choosing the steps (69 atoms): 19,165 s on 16 vCPUs (AMD EPYC).", "search for the lowest product with the learned potential PET-MAD and D3(BJ) (69 atoms): 170 s on 16 vCPUs (AMD EPYC).", "rev-vdW-DF2 single point of a molecule in our DFT code, with a search for lower electronic states (5 atoms): 14 s on 8 vCPUs (AMD EPYC).", "RPBE single point of a molecule in our DFT code, with a search for lower electronic states (5 atoms): 9 s on 8 vCPUs (AMD EPYC).", "rev-vdW-DF2 single point in our DFT code, with a search for lower electronic states (64 atoms): 357 s on 16 vCPUs (AMD EPYC).", "RPBE single point in our DFT code, with a search for lower electronic states (64 atoms): 319 s on 16 vCPUs (AMD EPYC).", "rev-vdW-DF2 single points on 3 structures in our DFT code, with a search for lower electronic states (69 atoms): 1,495 s on 16 vCPUs (Intel Xeon).", "RPBE single points on 3 structures in our DFT code, with a search for lower electronic states (69 atoms): 1,017 s on 16 vCPUs (AMD EPYC).", "r²SCAN+rVV10 force constants by finite differences in our DFT code, 4 runs (64 to 69 atoms): 319 to 1,677 s each on 16 vCPUs (AMD EPYC).", "r²SCAN+rVV10 force constants by finite differences in our DFT code (5 atoms): 112 s on 8 vCPUs (AMD EPYC)."]}